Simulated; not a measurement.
{"formula": "LaNiSi", "space_group": "P6_3/mmc", "property": "electric field gradients and quadrupole couplings", "method": {"name": "r²SCAN", "program": "our DFT code", "known_error": "In our tests on 74 crystals, 83 quadrupole couplings of various elements lay typically 10% from the measured ones, and within 25% four times in five, though small ones can be far off."}, "notes": ["The gradients are for atoms at rest. Vzz is the tensor's principal value of largest size. A coupling is the size of eQVzz/h, for the isotope's tabulated quadrupole moment Q (Stone, IAEA, INDC(NDS)-0833, 2021).", "The gradient at Ni is less sure than the known error says. In our repeats of gradients over 0.3 × 10²¹ V/m² that passed our other checks, our DFT code's and VASP's sizes differed by over a quarter at 17 of 48 sites of Ni and 12 of 44 of Ir, against 4% of all others."], "caution": "Some of these results are doubtful; see the notes after them.", "structure": {"cell": {"a": 4.033, "c": 8.767}, "sites": [["La", "2a", 0, 0, 0], ["Ni", "2c", "1/3", "2/3", 0.25], ["Si", "2d", "1/3", "2/3", 0.75]], "relaxed_in": "r²SCAN", "starting_structure": "a calculated one from the Alexandria database"}, "values": {"sites": {"La": {"Vzz_1e21_V_per_m2": -12.8, "asymmetry": 0.0, "Vzz_axis": "along c", "isotope": "139La", "quadrupole_coupling_size_MHz": 63.7, "highest_NQR_line_MHz": 13.7}, "Ni": {"Vzz_1e21_V_per_m2": 2.83, "asymmetry": 0.0, "isotope": "61Ni", "quadrupole_coupling_size_MHz": 11.1, "highest_NQR_line_MHz": 5.55}, "Si": {"Vzz_1e21_V_per_m2": 0.56, "asymmetry": 0.0}}}, "ground_state": {"method": "r²SCAN", "program": "our DFT code", "energy_above_hull_meV_per_atom": 33, "magnetic_order": "none"}, "notes_on_the_results": {"notes": ["At Ni and Si, a coarser mesh of k-points may change the gradient by up to a quarter, or by 0.04 × 10²¹ V/m² where it is small.", "The remaining notes are on the crystal's structure and ground state.", "The crystal lies 33 meV per atom above another structure of this formula, one from Alexandria in space group P2_13.", "Another structure of this formula, one from the Materials Project in space group I4_1md, lies 7 meV per atom below the crystal."]}, "run_times": {"this_property": ["Our DFT code, r²SCAN single point with electric field gradients (6 atoms, 4,000 k-points): 12 s on 16 vCPUs (Intel Xeon).", "Our DFT code, r²SCAN single point with electric field gradients (6 atoms, 2,048 k-points): 28 s on 4 vCPUs (Intel Xeon).", "Together these used 5.1 vCPU-minutes."]}}